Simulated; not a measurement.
{"formula": "Cu2Cr2O7", "space_group": "Fdd2", "property": "Bader charges", "method": {"name": "r²SCAN+U (U = 3 eV on Cu and 1 eV on Cr), with Bader's analysis of the density", "program": "our DFT code", "known_error": "In our tests on over 100 crystals, our DFT code's and VASP's mean charges of an element differed by 0.01 e in the median, and by about 0.3 e at most, in perchlorates, where our DFT code's match a calculation with all the electrons."}, "notes": ["Sites are numbered by element in the order of the structure's list, and are given only where an element's atoms differ by 0.05 e or more.", "A Bader charge is not an oxidation state: in a salt it's usually smaller, and in an alloy it also counts how the atoms share the space.", "Our own script averages the atoms' charges, and gives any maximum of the density on a bond between two like atoms of a non-metal or metalloid to those atoms.", "The remaining notes are on the crystal's structure and ground state.", "In our tests on ten oxides and oxychlorides of divalent Cu, the gap in r²SCAN with a U missed measured ones by 0.4 eV on average, and was from 1.0 too narrow to 0.4 too wide.", "r²SCAN+U can choose the wrong magnetic order, or give one to a crystal that really has none."], "values": {"mean_charges_e": {"Cu": 1.25, "Cr": 2.14, "O": -0.97}, "charges_of_unlike_sites_e": {"O1": -0.95, "O2": -1.03, "O3": -0.93, "O4": -0.96}, "mean_basin_volumes_Å3": {"Cu": 10.3, "Cr": 7.5, "O": 14.2}}, "structure": {"cell": {"a": 8.2, "b": 20.392, "c": 6.447}, "sites": [["Cu", "16b", 0.1021, 0.0822, 0], ["Cr", "16b", 0.0965, 0.3017, 0.7405], ["O", "8a", 0, 0, 0.405], ["O", "16b", 0.075, 0.3529, 0.5284], ["O", "16b", 0.067, 0.2439, 0.273], ["O", "16b", 0.0822, 0.089, 0.7001]], "relaxed_in": "r²SCAN+U (U = 3 eV on Cu and 1 eV on Cr)", "starting_structure": "a guess, made by putting other elements into another crystal's structure, and relaxing or resizing it with learned potentials"}, "ground_state": {"method": "r²SCAN+U", "program": "our DFT code", "energy_above_hull_meV_per_atom": 62, "magnetic_order": "ferrimagnetic"}, "run_times": {"this_property": ["Our DFT code, r²SCAN+U single point with Bader charges (22 atoms, 147 k-points, spin-polarised): 80 s on 16 vCPUs (Intel Xeon)."]}}